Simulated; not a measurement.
{"subject": "Segregation of Cu as an interstitial to the (11-21) twin boundary of TaN (WC type)", "series": ["Guests as interstitials at the (11-21) twin boundary of TaN (WC type), in which the guest changes", "Cu as an interstitial at the grain boundaries of TaN (WC type), in which the boundary changes"], "method": "Plane-wave PAW r²SCAN, at a cutoff of 510 eV, with no spin–orbit coupling, zero-point energy or entropy. The periodic cell has 176 sites and one guest for every 0.66 nm² of the boundary, 8.2 Å from its images. Its size is fixed, and its second boundary, whose atoms are held, is 14.7 Å away. The learned potential PET-MAD proposed forms at the boundary from 66 starts. r²SCAN relaxed 5 of those forms, mostly the likeliest to be lowest. The perfect crystal, in a cell of 128 sites, was searched likewise. Throughout, the perfect crystal included, the guest is an added atom. It may prefer another sort of site, which isn't compared here. A guest beside a vacancy wasn't tried, and a large one may lie lower there. Relaxations ran to 0.015 eV/Å, looser than the program's default, on 6 k-points with a Gaussian smearing of 0.25 eV. Each energy is a single point on 31 k-points, at a smearing of 0.15 eV, with a search for lower electronic states, extrapolated to no smearing. In those the program solves a few k-points and interpolates to the rest, which isn't its default, and the search's trials take a coarser mesh. The other cells' meshes are about as dense. The other methods are such single points on r²SCAN's lowest structures, scaled to their own volume of TaN: PBEsol (480 eV, lengths × 0.9954) and RPBE (480 eV, lengths × 1.0098). Neighbours are an element's atoms up to 1.25 times as far as its nearest. A segregation energy is a form's energy less that of the guest's lowest form in the perfect crystal, so a negative one means that the boundary binds it. The perfect crystal's lowest form was also relaxed in r²SCAN in a cell of 432 sites. That changes its lowest energy by -0.13 eV in r²SCAN, and the segregation energies count from there. PBEsol and RPBE take r²SCAN's change. Whether the guest would dissolve or precipitate isn't tested.", "known_errors": "In our tests on 6 cases in conducting compounds, twice the area moved the lowest segregation energy by 0.03 eV on average (3% of the mean size, and at most 0.05 eV), and the change in the work of separation by 0.02 eV on average (2% of the mean size, and at most 0.03 eV). Harder searches on other potentials found a form over 0.05 eV lower, in the bulk or at the boundary, in 1 of 20 random cases, and on the faces in 1 of 20. The wider cells were of NiAl, RuAl and TiN, the searches were in those, ZrN and TaN, and neither had a silicide or an antisite. An added guest in a conducting compound has many forms. ", "lab_check": "Too few measurements could be compared to pass or fail our segregation energies in conducting compounds. Against the only one, a loosely measured free energy in NiAl, r²SCAN bound the guest too strongly, by 438% of the measured size.", "clean_boundary": {"method": "r²SCAN", "crystal": "WC type", "disorientation_deg": 78.97, "energy_J_m2": 2.446, "excess_volume_A": 0.28, "work_of_separation_J_m2": 4.79, "roomiest_hole_radius_A": 1.85, "roomiest_hole_radius_in_the_bulk_A": 1.84, "repeat_in_coincidence_cells": 1, "found_by": "A search of 649 trials on interatomic potentials, ranked by the learned PET-MAD, varied the grains' slide, the boundary's number of atoms and its repeat, at the crystal's composition. r²SCAN relaxed the lowest candidates, and this is the lowest of those that ended soundly, or the simplest that ties with it."}, "in_the_perfect_crystal": [{"form": "interstitial", "r²SCAN": {"nearest_site_of_the_clean_cell_A": 1.69, "guest_to_neighbours_A": {"N": [1.86, 1.86, 1.86], "Ta": [2.36, 2.36, 2.36, 2.36, 2.36, 2.36]}, "guest_Voronoi_volume_A3": 8.2, "largest_move_of_the_host_A": 0.16, "guest_Bader_charge_e": -0.23, "guest_Hirshfeld_moment_muB": 0.0}, "PBEsol": {"guest_Hirshfeld_moment_muB": 0.0}, "RPBE": {"guest_Hirshfeld_moment_muB": 0.0}}], "at_the_boundary": [{"form": "interstitial, 0.7 Å from the plane", "such_places_per_nm2": 12.15, "r²SCAN": {"nearest_site_of_the_clean_cell_A": 1.43, "guest_to_neighbours_A": {"N": [1.78, 1.78], "Ta": [2.43, 2.48, 2.75, 2.78, 2.87, 2.92, 2.95]}, "guest_Voronoi_volume_A3": 11.2, "largest_move_of_the_host_A": 0.89, "guest_Bader_charge_e": 0.12, "guest_Hirshfeld_moment_muB": 0.0, "segregation_energy_eV": -3.64}, "PBEsol": {"guest_Hirshfeld_moment_muB": 0.0}, "RPBE": {"guest_Hirshfeld_moment_muB": 0.0}}, {"form": "near a site of N, whose atom it has pushed into a hole, 1.0 Å from the plane", "such_places_per_nm2": 12.15, "r²SCAN": {"site_without_the_guest": {"neighbours": "5 Ta at a mean 2.20 Å and 8 N at a mean 2.96 Å", "Voronoi_volume_A3": 11.6}, "guest_off_that_site_A": 0.71, "guest_to_neighbours_A": {"N": [1.83, 2.22], "Ta": [2.47, 2.57, 2.59, 2.64, 2.65, 2.75]}, "guest_Voronoi_volume_A3": 12.1, "largest_move_of_the_host_but_for_the_pushed_atom_A": 0.86, "guest_Bader_charge_e": -0.23, "guest_Hirshfeld_moment_muB": 0.0, "segregation_energy_eV": -3.15}}, {"form": "interstitial, on the plane", "such_places_per_nm2": 12.15, "r²SCAN": {"nearest_site_of_the_clean_cell_A": 1.38, "guest_to_neighbours_A": {"N": [1.97, 2.02, 2.02], "Ta": [2.43, 2.53, 2.6, 2.88, 2.9, 2.9, 3.03]}, "guest_Voronoi_volume_A3": 11.3, "largest_move_of_the_host_A": 1.37, "guest_Bader_charge_e": 0.28, "guest_Hirshfeld_moment_muB": 0.0, "segregation_energy_eV": -2.75}}], "lowest_form": {"segregation_energy_eV": {"r²SCAN": -3.64, "PBEsol": -3.69, "RPBE": -3.77}, "agreement": "The methods agree on the sign. In r²SCAN, PBEsol and RPBE the boundary binds the guest. They span 0.13 eV, or 3% of the largest."}, "cohesion": {"method": "The cell is parted at a weak cut, though not the weakest, by 13 Å of vacuum, with a dipole correction, and relaxed. The change in the work of separation is the guest's energy on the faces less that in its lowest form at the boundary (Rice and Wang's measure), so a positive one strengthens it and a negative one embrittles it. This is ideal brittle parting, with no plasticity, and it matters only as far as the guest gathers there. r²SCAN relaxed 4 of the potential's forms on the faces.", "lab_check": "Too few measurements could be compared to pass or fail our changes to cohesion in conducting compounds. r²SCAN had the right sign for 0 of 2 guests that mechanical tests find to strengthen NiAl's boundaries, or for 2 of 2 with the guest left where the cut finds it. No other compound was checked.", "doubts": ["Some of these results are doubtful; see the notes after them."], "with_the_guest_in_its_lowest_form_on_or_just_under_either_face": {"form": "added, 1.0 Å beyond the outermost plane of a face that ends in Ta", "r²SCAN": {"guest_to_neighbours_A": {"N": [2.18], "Ta": [2.58, 2.64, 2.68, 3.12]}, "largest_move_of_the_host_A": 0.07, "guest_Bader_charge_e": -0.46, "guest_Hirshfeld_moment_muB": 0.17, "change_in_work_function_eV": 0.61, "segregation_energy_eV": -7.62}, "PBEsol": {"guest_Hirshfeld_moment_muB": 0.0}, "RPBE": {"guest_Hirshfeld_moment_muB": 0.11}, "change_in_work_of_separation_eV_per_guest": {"r²SCAN": -3.99, "PBEsol": -3.76, "RPBE": -3.78}, "at_this_coverage": {"r²SCAN": {"J_m2": -0.97, "percent_of_the_clean_work": -20.3}}, "agreement": "The methods agree on the sign. In r²SCAN, PBEsol and RPBE it lowers the work of this parting, which may not be the easiest. They span 0.23 eV, or 6% of the largest."}, "with_the_guest_left_where_that_cut_finds_it": "the same form", "notes_on_the_results": {"doubts": ["In r²SCAN, on the faces, the cell without the guest is magnetic, which may be an artefact."]}}, "structure": {"about": "The lowest form at the boundary, relaxed in r²SCAN, in Å, from the guest outwards. The boundary is normal to z.", "cell": [[5.086, 6.474, 0.0], [-5.086, 6.474, 0.0], [0.0, 0.0, 29.35]], "atoms": "Cu 0.00 0.00 0.00; N 1.66 0.28 -0.58; N -1.33 -0.51 1.06; Ta -0.13 2.42 -0.19; Ta 0.12 -1.83 -1.67; Ta -0.28 -2.31 1.45; N 1.44 -0.99 2.12; Ta -0.29 0.30 2.75; N -1.51 -0.35 -2.31; Ta 2.30 0.96 1.42; Ta 2.37 -1.70 0.13; Ta 0.17 0.89 -2.80; Ta -2.76 0.99 1.40; Ta -2.39 1.54 -1.61; Ta -2.81 -1.69 0.19; N -1.10 2.28 2.10; N -1.34 -2.96 -0.71; N 1.50 3.00 0.98; Ta 2.80 1.53 -1.57; N 0.98 2.87 -2.12; N 1.01 -1.04 -3.51; N -3.82 0.29 -0.65; N 1.43 -3.51 0.85; N -1.10 -1.67 3.45; N 1.43 1.57 3.42; N -1.56 3.56 -1.13; N 4.00 -0.30 0.89; N 3.59 -0.32 -2.34; N -3.64 -0.95 2.14; Ta -2.39 -2.33 -2.80; N -1.51 2.17 -3.53; N 1.05 -3.63 -2.34; Ta -0.20 4.27 1.60; Ta 2.70 -2.32 -2.90; Ta 2.28 -2.94 2.76; Ta 2.27 -0.37 4.07; Ta -2.36 0.22 -4.17; N -1.10 -4.24 2.10; Ta -0.20 -4.90 0.16; N -1.11 0.91 4.72; Ta -2.80 -0.37 4.08; Ta -0.27 2.86 4.08; Ta 2.72 0.24 -4.18; Ta 2.30 3.53 2.82; Ta 0.07 4.89 -1.54; N 1.02 1.53 -4.80; Ta 0.17 -3.02 -4.20; N -3.64 1.59 3.41; N -1.52 -1.72 -4.82; Ta 0.19 3.47 -4.13; N -4.06 -1.06 -3.48; N 1.43 -2.33 4.73; Ta -0.26 -3.62 4.08; Ta -0.27 -1.05 5.38; Ta 0.19 -0.43 -5.47; Ta 4.84 0.31 2.78; N -1.52 -4.28 -3.52; N -1.13 4.83 3.48; N 1.42 0.24 6.03; Ta 2.27 2.19 5.39; N 3.97 0.91 4.73; N 3.58 -1.72 -4.83; Ta 0.19 -5.57 -2.86; N -1.50 0.85 -6.12; Ta -2.81 2.19 5.38; N 1.43 4.15 4.75; Ta -2.35 2.80 -5.48; N 1.03 -2.38 -6.13; Ta 2.72 2.81 -5.46; N -1.12 -3.00 6.04; Ta -0.27 1.52 6.68; N 1.03 -4.96 -4.84; N -1.12 3.47 6.04; N -3.66 0.24 6.03; Ta 0.19 2.14 -6.76; N 3.58 0.86 -6.12; Ta -2.36 -1.10 -6.77; Ta 2.27 -1.72 6.68; Ta 2.73 -1.09 -6.77; N 1.03 4.09 -6.11; N -1.12 -0.43 7.33; Ta -2.82 -1.71 6.69; N 1.04 0.19 -7.42; Ta -0.27 5.43 5.39; N 1.42 2.81 7.34; Ta 0.19 -4.33 -6.78; Ta 0.19 6.04 -5.47; N -1.51 -3.04 -7.42; Ta 0.19 -1.76 -8.07; N -1.50 3.43 -7.42; N 1.42 -3.67 7.33; Ta -0.27 -4.95 6.69; Ta -0.28 -2.39 7.99; Ta 2.27 0.85 7.99; N 3.96 -0.43 7.34; N -4.05 0.19 -7.42; Ta -2.82 0.85 7.98; Ta -2.35 1.48 -8.07; Ta 2.73 1.48 -8.07; N 1.42 -1.11 8.64; N -1.50 -0.47 -8.72; N -1.12 2.13 8.64; Ta -0.28 4.09 7.99; N 1.04 2.77 -8.72; Ta -0.28 0.18 9.29; Ta 0.19 4.72 -8.07; Ta 0.19 0.82 -9.37; N 3.58 -0.47 -8.72; N -3.67 -1.11 8.64; N 1.04 -3.70 -8.72; N -1.13 -4.34 8.64; Ta -2.35 -2.42 -9.37; Ta 2.26 -3.06 9.29; Ta 2.74 -2.42 -9.37; N 1.04 -1.13 -10.02; N 1.42 1.46 9.93; Ta 2.26 3.42 9.29; N -1.12 -1.77 9.93; N -1.50 2.10 -10.02; Ta 4.81 0.18 9.29; N -3.67 1.46 9.93; Ta 2.26 -0.48 10.59; N -4.04 -1.13 -10.02; Ta -2.34 0.16 -10.67; Ta -0.28 2.75 10.59; Ta 0.19 -5.66 -9.37; Ta -2.83 -0.48 10.59; Ta 2.74 0.16 -10.67; N -1.50 -4.37 -10.02; N -1.12 4.70 9.93; Ta 0.20 -3.08 -10.68; Ta 0.20 3.39 -10.67; Ta -0.28 -3.72 10.59; N -1.12 0.79 11.25; N 1.04 1.44 -11.32; N -1.50 -1.79 -11.32; N 1.42 -2.45 11.25; N 3.96 0.79 11.25; Ta -0.28 -1.17 11.92; Ta 0.20 -0.50 -11.97; N 3.59 -1.79 -11.32; N 1.42 4.03 11.25; Ta 2.26 2.07 11.92; Ta -2.82 2.07 11.92; N 1.04 -5.03 -11.32; Ta -2.34 2.74 -11.97; N 1.42 0.07 12.46; Ta 2.75 2.74 -11.97; N -1.50 0.78 -12.63; N -1.13 -3.17 12.46; N 1.04 -2.46 -12.63; N -1.13 3.31 12.46; N -3.67 0.07 12.46; Ta -0.28 5.31 11.92; N 3.59 0.78 -12.63; Ta -0.23 1.41 13.15; N 1.04 4.02 -12.63; Ta 0.20 5.97 -11.97; Ta 0.20 2.06 -13.30; Ta 2.31 -1.83 13.15; Ta -2.35 -1.18 -13.30; Ta -2.77 -1.83 13.15; Ta 2.74 -1.18 -13.30; N 1.05 0.07 -13.85; Ta 0.20 -4.41 -13.30; N -1.31 -0.55 13.98; Ta -0.23 -5.06 13.15; N -1.50 -3.17 -13.85; N 1.23 2.68 13.98; N -1.50 3.31 -13.85; N -4.04 0.07 -13.85; N 3.77 -0.55 13.98; N 1.23 -3.79 13.98; Ta 0.15 -1.83 -14.54; Ta -2.39 1.41 -14.54; Ta 2.69 1.41 -14.54; Ta 0.15 4.65 -14.54"}, "run_times": ["relaxations with the learned potential PET-MAD, which propose the guest's sites, 4 runs (128 to 176 atoms): 238 to 444 s each on 16 vCPUs (AMD EPYC, Intel Xeon).", "r²SCAN relaxation, 3 runs (128 to 129 atoms): 194 to 352 s each on 8 vCPUs (AMD EPYC, Intel Xeon).", "r²SCAN single point, with a search for lower electronic states, in the DFT code, 7 runs (128 to 177 atoms): 39 to 211 s each on one H200.", "PBEsol stresses of the perfect crystal, for its lattice, in the DFT code (2 atoms): 7 s on 16 vCPUs (AMD EPYC).", "PBEsol single point, with a search for lower electronic states, in the DFT code, 2 runs (129 to 177 atoms): 32 to 87 s each on one H100.", "PBEsol single point, with a search for lower electronic states, in the DFT code, 4 runs (128 to 177 atoms): 30 to 56 s each on one H200.", "RPBE stresses of the perfect crystal, for its lattice, in the DFT code (2 atoms): 10 s on 16 vCPUs (AMD EPYC).", "RPBE single point, with a search for lower electronic states, in the DFT code, 3 runs (129 to 177 atoms): 26 to 80 s each on one H100.", "RPBE single point, with a search for lower electronic states, in the DFT code, 3 runs (128 to 177 atoms): 25 to 75 s each on one H200.", "r²SCAN relaxation, in which at least one calculation stopped for want of memory, 11 runs: 189 to 417 s each on 8 vCPUs (AMD EPYC, Intel Xeon).", "r²SCAN relaxation, 10 runs (176 to 177 atoms): 242 to 2,000 s each on 16 vCPUs (AMD EPYC, Intel Xeon).", "r²SCAN relaxation, 2 runs (176 atoms): 32 to 93 s each on one H200.", "r²SCAN relaxation, 6 runs (176 to 433 atoms): 31 to 126 s each on one H100.", "r²SCAN relaxation, in which at least one calculation stopped for want of memory: 565 s on 16 vCPUs (AMD EPYC).", "r²SCAN single point, with a search for lower electronic states, in the DFT code, 5 runs (129 to 433 atoms): 50 to 332 s each on one H100.", "r²SCAN single point, with a search for lower electronic states, in the DFT code (128 atoms): 491 s on 16 vCPUs (AMD EPYC)."]}